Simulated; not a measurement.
{"material": "amorphous Ge₃₂Sb₅Te₆₃", "family": "selector and phase-change alloys", "design": {"base": "Te", "second": "Sb", "second_percent": 5, "third": "Ge", "third_percent": 32, "fourth": null, "fourth_percent": 0}, "nominal_atomic_percent": {"Ge": 32.0, "Sb": 5.0, "Te": 63.0}, "method": "One cell of this glass, which learned potentials quenched from the melt and DFT then relaxed. One cell's values scatter about the glass's. The melts were cooled under a load, which was chosen to bring six trial glasses near their measured densities. So fast a quench leaves more disorder than a real glass has, and the composition may really crystallise or unmix. VASP then calculated the cells in r²SCAN+rVV10 at one k-point, without spin. A cell counts as relaxed if no force is over 0.15 eV/Å. A learned potential proposes how the ions follow a strain or a field, and directions in which it slides are pinned. That can leave one cell's modulus a fifth too high. The moduli are Voigt's averages, an upper bound. Neighbours are counted within 0.4 Å of the sum of their covalent radii but not across four-membered rings, and their means are over the atoms. The mean bond length averages each kind of bond's median. The formation energy is from the elements' crystals and molecules, whose runs had their own cutoff and k-meshes, with no correction. The electrons' responses are plain r²SCAN's. The spectrum is of independent electrons on a finer mesh, with the empty bands raised by HSE06's shift. Tauc's line is fitted where α is 100,000 to 400,000 per cm. The index is at 1550 nm, from that spectrum alone. The index leaves out the defects' absorption, below the Tauc gap or under 0.25 eV in r²SCAN. A nearly gapless cell's index can be a fifth from the others'.", "check_against_measurements": {"summary": "Against measurements on chalcogenide films and glasses, this method's mean error, and its root-mean-square error in a change, were: density 3% low and 4% (32 cases, and 1 with no value); Young's modulus 14% low and 20% (32 cases); index 7% high and 11% (18 cases); dielectric constant κ 4% high and 24% (8 cases, and 2 with no value); Tauc gap 22% low and 29% (27 cases). Over amorphous materials of all sorts, they were 1% high and 2% for 50 bond lengths, and 1% high and 13% for 53 coordination numbers. Between like materials the Tauc gap did no better than predicting no change. There were too few cases to judge dielectric constant κ. No formation energy or thermal conductivity was compared.", "properties": {"density": {"bar": "met", "least_change_taken_as_resolved": "10%"}, "Young's modulus": {"bar": "missed, with an error in a change of 20%, against a bar of 13% and 44% for predicting no change", "least_change_taken_as_resolved": "22%"}, "refractive index": {"bar": "missed, with an error in a change of 11%, against a bar of 3.5% and 22% for predicting no change", "least_change_taken_as_resolved": "13%"}, "mean bond length": {"bar": "missed, with an error in a change of 2.7% among films, against a bar of 2% and 22% for predicting no change", "least_change_taken_as_resolved": "4%"}, "mean coordination number": {"bar": "missed, with an error in a change of 13% (15% among films), against a bar of 10% and 69% for predicting no change", "least_change_taken_as_resolved": "17%"}}, "failed": {"Tauc gap, between like materials": "an error in a change of 29%, against a bar of 9% and 24% for predicting no change"}}, "atoms_in_the_cell": {"Ge": 32, "Sb": 6, "Te": 64}, "density_g_per_cm3": 5.447, "youngs_modulus_gpa": 22.526, "mean_coordination": 2.784, "mean_bond_length_angstrom": 2.726, "formation_energy_ev_per_atom": 0.047, "bulk_modulus_gpa": 17.419, "shear_modulus_gpa": 8.769, "failures": [], "structure_from_the_learned_potential": {"cubic_cell_side_angstrom": 14.884, "positions_angstrom": {"Ge": [[2.489, 9.252, 8.085], [0.405, 2.618, 6.406], [7.453, 5.327, 13.635], [8.311, 8.961, 13.544], [6.487, 1.298, 0.188], [10.909, 1.947, 2.234], [3.957, 4.174, 0.921], [0.727, 7.835, 12.112], [4.904, 8.103, 0.02], [12.03, 10.98, 5.663], [4.053, 12.296, 10.11], [0.708, 11.197, 8.029], [3.166, 4.078, 9.127], [14.566, 3.005, 10.072], [2.386, 0.226, 14.249], [0.254, 9.136, 5.033], [13.014, 14.882, 4.344], [5.169, 10.507, 4.411], [9.855, 0.836, 7.02], [9.5, 3.881, 1.624], [9.61, 2.816, 10.345], [3.41, 4.698, 4.713], [12.447, 9.748, 12.749], [8.485, 1.01, 13.535], [9.4, 12.371, 13.511], [1.965, 10.547, 14.58], [8.608, 10.064, 5.13], [1.068, 2.48, 2.751], [3.368, 14.688, 7.615], [12.314, 9.546, 7.628], [1.152, 6.075, 2.027], [13.804, 14.601, 1.905]], "Sb": [[12.698, 6.272, 14.512], [5.849, 12.248, 0.028], [5.428, 7.469, 11.142], [6.397, 2.477, 7.296], [5.8, 6.569, 7.393], [6.528, 13.214, 6.43]], "Te": [[1.601, 14.612, 1.834], [3.093, 2.412, 6.905], [7.418, 7.371, 0.705], [11.249, 13.446, 5.734], [1.906, 5.631, 11.422], [6.921, 3.436, 1.737], [4.568, 5.672, 13.207], [1.716, 10.09, 11.254], [6.792, 8.253, 4.635], [8.626, 11.099, 0.718], [2.028, 2.107, 10.788], [0.709, 11.356, 2.022], [10.852, 9.516, 3.865], [13.282, 11.285, 9.283], [13.059, 12.365, 0.728], [8.991, 10.938, 7.55], [11.22, 4.824, 10.929], [10.993, 0.577, 10.497], [7.406, 2.617, 11.702], [8.894, 14.276, 9.153], [0.628, 7.907, 14.722], [3.772, 2.466, 3.141], [7.705, 0.732, 5.287], [11.089, 14.25, 14.27], [6.443, 4.648, 5.409], [13.411, 1.758, 8.148], [9.737, 14.51, 1.838], [0.57, 0.253, 5.25], [3.76, 6.554, 2.542], [13.054, 1.937, 0.758], [4.853, 10.509, 8.235], [3.915, 13.554, 5.34], [0.505, 4.71, 4.629], [7.374, 13.671, 12.5], [10.472, 11.045, 11.553], [14.826, 5.464, 9.343], [14.638, 11.435, 12.956], [2.947, 6.177, 7.468], [5.408, 14.629, 9.212], [2.78, 8.878, 5.377], [12.66, 5.67, 2.447], [5.699, 9.844, 12.732], [1.272, 3.947, 0.37], [13.15, 7.751, 11.202], [11.324, 8.711, 0.0], [13.898, 7.653, 6.761], [0.251, 0.494, 12.68], [5.728, 4.541, 9.528], [11.678, 5.642, 8.265], [10.137, 8.305, 8.234], [4.29, 2.007, 13.69], [10.026, 5.829, 3.256], [7.512, 12.11, 3.915], [11.762, 2.284, 4.659], [3.264, 12.867, 13.34], [4.381, 10.401, 1.772], [14.222, 8.941, 2.634], [5.556, 14.39, 1.858], [8.17, 6.831, 11.407], [1.591, 13.456, 9.146], [9.051, 3.486, 7.866], [14.654, 11.672, 5.48], [10.224, 4.556, 14.102], [13.194, 2.738, 12.251]]}}, "structure_relaxed_by_dft": {"cubic_cell_side_angstrom": 15.068, "positions_angstrom": {"Ge": [[2.426, 9.364, 8.384], [0.697, 2.576, 6.35], [7.486, 5.417, 13.846], [8.312, 9.147, 13.743], [6.581, 1.343, 0.112], [11.122, 1.99, 2.252], [4.035, 4.302, 0.848], [0.765, 7.852, 12.383], [4.912, 8.193, 0.091], [12.126, 11.098, 5.776], [4.011, 12.561, 10.292], [0.61, 11.27, 8.28], [3.221, 4.142, 8.876], [14.958, 3.084, 10.137], [2.369, 0.298, 14.398], [0.253, 9.173, 5.12], [13.246, 15.013, 4.383], [5.191, 10.725, 4.439], [9.855, 0.82, 6.957], [9.633, 3.901, 1.663], [9.788, 2.796, 10.372], [3.478, 4.758, 4.747], [12.623, 9.837, 12.98], [8.596, 1.025, 13.617], [9.445, 12.511, 13.772], [2.005, 10.725, 14.778], [8.607, 10.166, 5.257], [1.183, 2.557, 2.633], [2.979, 14.951, 7.786], [12.362, 9.561, 7.691], [1.263, 6.281, 1.951], [14.014, 14.758, 1.91]], "Sb": [[12.763, 6.363, 14.821], [5.862, 12.377, 15.036], [5.586, 7.686, 11.246], [6.519, 2.605, 7.479], [5.732, 6.71, 7.453], [6.378, 13.463, 6.774]], "Te": [[1.635, 14.753, 1.846], [3.404, 2.55, 6.648], [7.504, 7.477, 0.691], [11.594, 13.663, 6.023], [2.024, 5.771, 11.498], [7.118, 3.245, 1.977], [4.661, 5.92, 13.282], [1.698, 10.098, 11.438], [6.786, 8.39, 4.601], [8.565, 11.212, 0.773], [2.324, 2.258, 10.586], [0.716, 11.497, 2.075], [10.856, 9.739, 3.936], [13.29, 11.272, 9.425], [13.247, 12.518, 0.739], [9.034, 10.836, 7.732], [11.422, 4.78, 11.031], [11.176, 0.559, 10.462], [7.571, 2.629, 11.719], [9.148, 14.353, 9.092], [0.554, 8.116, 14.99], [3.898, 2.585, 3.028], [7.551, 0.708, 5.429], [11.18, 14.387, 14.527], [6.452, 4.748, 5.526], [13.984, 1.766, 8.139], [9.967, 14.694, 1.96], [0.69, 0.179, 5.225], [3.885, 6.729, 2.408], [13.243, 1.881, 0.725], [4.774, 10.651, 8.48], [3.886, 13.654, 5.524], [0.504, 4.603, 4.65], [7.498, 13.849, 12.622], [10.664, 11.216, 11.828], [15.047, 5.606, 9.516], [14.847, 11.524, 13.116], [2.822, 6.388, 7.358], [5.258, 14.899, 9.27], [2.802, 8.995, 5.586], [12.814, 5.804, 2.581], [5.776, 10.044, 12.817], [1.33, 4.094, 0.31], [13.349, 7.766, 11.475], [11.448, 8.84, 0.049], [13.999, 7.689, 6.8], [0.247, 0.396, 12.807], [5.731, 4.691, 9.579], [11.913, 5.557, 8.408], [10.224, 8.238, 8.298], [4.317, 2.062, 13.865], [10.161, 5.857, 3.31], [7.48, 12.271, 4.17], [12.041, 2.256, 4.669], [3.241, 13.105, 13.47], [4.435, 10.607, 1.789], [14.278, 9.132, 2.731], [5.697, 14.571, 1.756], [8.288, 6.91, 11.668], [1.414, 13.416, 9.555], [9.23, 3.539, 7.887], [14.777, 11.684, 5.638], [10.362, 4.653, 14.325], [13.609, 2.62, 12.322]]}}, "run_times": ["melt and quench on a learned NEP in LAMMPS, and an anneal on PET-MAD-S 1.6, 6 runs (98 to 102 atoms): 784 to 1,367 s each on 4 vCPUs (AMD EPYC).", "r²SCAN+rVV10 relaxation in VASP, 6 runs (98 to 102 atoms): 560 to 3,767 s each on 16 vCPUs (AMD EPYC, Intel Xeon).", "r²SCAN response to a field in VASP, 3 runs (98 to 102 atoms): 2,365 to 2,916 s each on 16 vCPUs (AMD EPYC).", "r²SCAN+rVV10 force constants in VASP, 3 runs (98 to 102 atoms): 559 to 620 s each on 16 vCPUs (AMD EPYC, Intel Xeon).", "r²SCAN+rVV10 elastic constants in VASP, 6 runs (98 to 102 atoms): 844 to 2,329 s each on 16 vCPUs (AMD EPYC, Intel Xeon).", "HSE06 levels in VASP, 4 runs (98 to 102 atoms): 150 to 270 s each on 16 vCPUs (AMD EPYC, Intel Xeon).", "r²SCAN optical spectrum in VASP, 4 runs (98 to 102 atoms): 568 to 1,004 s each on 16 vCPUs (AMD EPYC, Intel Xeon).", "r²SCAN response to a field in VASP, with no result: 138 s on 16 vCPUs (AMD EPYC)."]}